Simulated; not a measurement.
{"formula": "SrGa2S4", "space_group": "Cccm", "property": "band gap under pressure", "method": {"name": "r²SCAN, from cells of slightly less and more volume with the shape and atoms relaxed, at 0 K", "program": "dft", "known_error": "In our tests of r²SCAN on nine mostly stiff crystals without moments, the gap's dE/d ln V was on average 1.0 eV from the measured one and its dE/dP 7 meV per GPa, though a soft crystal's error per GPa can be many times that."}, "notes": ["The remaining notes are on the crystal's structure and ground state.", "A real form can lie above another if it is made at high pressure or temperature. DFT can also misrank two forms, as r²SCAN puts rutile above anatase, and hcp Co above bcc.", "The gap in r²SCAN is typically 20 to 30% too narrow, by our tests."], "caution": "Some of these results are doubtful; see the notes after them.", "values": {"gap_slope_with_pressure_meV_per_GPa": -10.8, "gap_slope_with_log_volume_eV": 0.41, "least_direct_gap_slope_with_log_volume_eV": 0.06, "hydrostatic_bulk_modulus_GPa": 37.7}, "structure": {"cell": {"a": 6.023, "b": 10.508, "c": 10.562}, "sites": [["Sr", "4a", 0, 0, 0.25], ["Ga", "8l", 0.0012, 0.2629, 0], ["S", "8k", 0.25, 0.25, 0.1636], ["S", "8l", 0.2318, 0.9133, 0]], "relaxed_in": "r²SCAN", "starting_structure": "a calculated one from the Materials Project"}, "ground_state": {"method": "r²SCAN", "program": "dft", "energy_above_hull_meV_per_atom": 14, "band_gap_eV": 3.14, "magnetic_order": "none"}, "notes_on_the_results": {"notes": ["With 2% less and more volume (steps of 0.02 in ln V), and the shape and atoms relaxed, the pressure changes by +0.79 and −0.72 GPa, which is a bulk modulus of 37.7 GPa. Each 1% of volume changes a by 0.18%, b by 0.42% and c by 0.40%.", "The r²SCAN gap changes by −8 meV when squeezed and by +9 meV when stretched, so dE/d ln V is 0.41 eV and dE/dP is −10.8 meV per GPa.", "The least direct gap changes by 0 meV when squeezed and by +2 meV when stretched, so its dE/d ln V is 0.06 eV and its dE/dP is −1.6 meV per GPa. The two sides differ, so that slope is rough.", "A slope of under 1 eV in the volume is within the method's error, so even its sign is unsure.", "The remaining notes are on the crystal's structure and ground state.", "The crystal lies 14 meV per atom above another structure of this formula, one from the Materials Project in space group Fddd."]}, "run_times": {"this_property": ["r²SCAN relaxation in a fixed cell, 6 runs (14 atoms, 108 k-points): from 11 s (1 step) to 18 s (4 steps) on 16 vCPUs (AMD EPYC), summing to 84 s.", "r²SCAN single point with band energies, 3 runs (14 atoms, 32 k-points, bands at 53 k-points): 7 to 11 s each on 16 vCPUs (AMD EPYC), summing to 28 s.", "Together these used 30 vCPU-minutes."]}}